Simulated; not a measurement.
{"material": "amorphous SiO₂/largely crystalline HfO₂ with an oxide layer of 50% Pa and 50% Ti, at 3.6×10¹⁴ cations/cm²", "family": "thinner and thicker dipole layers between amorphous silica and largely crystalline hafnia", "design": {"dopant": "Pa", "codopant": "Ti", "share": 50, "cations": 4}, "added_cations_1e14_per_cm2": {"Pa": 1.81, "Ti": 1.81}, "method": "Learned potentials made this structure. NEP89 quenched the two films, and PET-MAD relaxed them, and then, with every mass set to 25 u, melted the middle of the stack at 5000 K, held it at 3200 K for 4.5 ps, cooled it to 1400 K in 9 ps and then to 100 K, and relaxed it. r²SCAN at 500 eV (PAW, Γ point, dipole correction) then relaxed it for up to 12 steps, towards 0.12 eV/Å. Atoms tagged 0 stayed where the potentials put them, and those tagged 2 moved as one body. The undoped stacks' and crystalline oxides' values were calculated beforehand in the DFT code, with the same PAW files. A threshold shift is the vacuum step of a blank, which is the same stack with a layer of HfO₂, less this stack's. The blank's layer has as many cations as this one. What HSE06 adds to the blank is taken from a blank with eight. No cell was tested for whether bonds still join the silica to the hafnia.", "check_against_measurements": "At this dose the method failed its check. With La, Al and Y, mean shifts from the blank were 0.165 V off, where predicting no shift gives 0.166, though the three came out in the measured order. From the stack with no layer, which wasn't the check's zero, they were 0.05 V off. The measured values were interpolated or scaled from other doses, and the other elements and quantities are unchecked at this one. No measured shift was compared for Pa. Measured with Ti alone, in other stacks: about +0.25 V for 1 nm of its oxide (Maeng et al., Applied Physics Letters 96, 082905, 2010).", "limits": "There is no silicon channel, gate metal or fixed charge, and the layer was put at the interface by hand. The potentials have no explicit long-range electrostatics. PET-MAD's energies favour large dipoles more than r²SCAN's do, so it probably exaggerates differences between layers. The slab's free faces can set its gap. The melt's height is fixed by an assumed volume for each oxide, which the added thickness mostly repeats.", "note": "This is one small glass. Its step scatters from glass to glass by 0.6 to 1.2 V, depending on the layer, so only the mean of many is a prediction. A state's shares are as the DFT code divides it among the atoms, and another division would give other shares.", "zero_of_the_shifts": "The blank only adds HfO₂ to HfO₂, which should shift nothing, yet its vacuum step lies 0.21 ± 0.05 V from that of the stack with no layer, for an unknown cause. So the zero of these shifts is unsure by about that much, and those from the blank were mostly more negative than the measured ones. This layer's mean shift is negative from the blank and positive from the stack with no layer, so the calculation doesn't show which way it moves a threshold.", "threshold_shift_of_all_cells_V": {"mean": -0.113, "standard_error": 0.058, "cells": 128, "mean_from_the_stack_with_no_layer": 0.1}, "r2SCAN": {"vacuum_step_hafnia_less_silica_eV": -1.175, "slab_gap_eV": 2.888, "highest_filled_state_shares": {"Si": 0.0, "O": 0.96, "Hf": 0.04, "Pa": 0.0, "Ti": 0.0}, "lowest_empty_state_shares": {"Si": 0.0, "O": 0.11, "Hf": 0.01, "Pa": 0.81, "Ti": 0.06}, "threshold_shift_V": -0.411, "largest_force_left_eV_per_angstrom": 0.164, "dopants": {"Pa": {"effective_coordination_number": 4.79, "oxygen_bond_angstrom": 2.165, "share_of_its_oxygens_on_Si": 0.0, "share_of_its_oxygens_on_Hf": 1.0}, "Ti": {"effective_coordination_number": 4.29, "oxygen_bond_angstrom": 1.857, "share_of_its_oxygens_on_Si": 0.12, "share_of_its_oxygens_on_Hf": 0.75}}, "Si_O_Si_bridges": 41, "oxygens_on_one_Si": 14, "O_O_bonds": 0}, "structure_from_the_learned_potentials": {"cell_angstrom": [10.5, 10.5, 28.0], "elements": "Si Si Si Si O Si O O O O O O O O Si O Si O O O O Si Si O Si O Si Si O Si O Si O O Si O O Si Si O Si O O O Si O Si O O O O O O O O Si O O O Si O O O O O O Si O O O Si O O O O Hf Hf Hf O O Hf O Hf O Hf O O Hf O O Hf Hf O O Hf Hf O O Hf Hf O O O O Hf O O Hf O Hf O O Hf O O O O O O O Hf O O O O Hf Hf O O O O O Hf Hf O O O O O O O O Hf Hf O Pa O O O O O O Ti Pa O Ti O", "tags": "1011010101001010100110011001000000101001000111001101111100101101010111101222222221111221111221211111112211122121212122121112112122111222121222221111111111111", "positions_angstrom": [[5.527, 5.52, 15.611], [0.029, 0.477, 6.332], [5.161, 1.298, 11.138], [1.486, 1.56, 10.143], [0.359, 4.674, 5.693], [10.291, 5.691, 14.966], [9.82, 3.483, 7.715], [6.416, 1.034, 12.104], [0.684, 6.24, 7.902], [6.88, 9.433, 13.838], [0.181, 1.954, 5.68], [3.672, 9.9, 7.984], [1.512, 0.346, 11.264], [10.15, 7.222, 5.704], [4.611, 3.984, 9.601], [7.643, 7.976, 5.782], [10.363, 5.952, 9.308], [6.54, 6.491, 7.58], [8.519, 3.264, 5.412], [5.132, 0.135, 9.988], [1.769, 8.32, 12.12], [5.299, 6.483, 8.592], [2.772, 0.63, 7.383], [3.26, 4.65, 10.198], [8.992, 1.664, 10.35], [7.267, 3.893, 7.634], [9.726, 9.904, 8.853], [1.854, 4.361, 10.934], [4.418, 3.445, 8.083], [9.18, 8.419, 6.208], [9.658, 9.838, 5.532], [4.358, 3.107, 6.513], [4.987, 6.878, 5.501], [2.139, 1.494, 8.611], [9.49, 7.411, 12.068], [1.559, 10.446, 6.54], [4.302, 9.197, 12.831], [0.732, 6.16, 6.272], [6.57, 6.749, 5.991], [5.375, 8.057, 9.055], [3.713, 6.039, 6.164], [9.44, 8.628, 7.827], [3.912, 6.239, 7.768], [5.235, 2.771, 10.446], [4.424, 9.334, 9.333], [3.768, 6.719, 12.545], [8.556, 4.02, 8.589], [9.779, 0.637, 7.776], [3.834, 1.293, 12.031], [1.588, 5.089, 12.32], [2.232, 6.563, 5.771], [10.477, 1.869, 9.808], [5.575, 5.305, 9.648], [7.902, 7.488, 12.188], [8.222, 2.983, 9.799], [0.849, 9.375, 11.304], [7.074, 5.351, 5.341], [8.817, 5.601, 8.912], [9.628, 6.635, 13.649], [9.993, 3.36, 6.104], [10.148, 6.881, 10.685], [1.943, 2.752, 11.125], [3.708, 4.437, 5.816], [0.451, 9.283, 9.713], [3.584, 1.677, 6.424], [1.34, 6.14, 14.991], [7.146, 3.866, 6.01], [0.647, 4.683, 9.911], [3.429, 8.646, 10.414], [8.627, 0.104, 9.872], [3.397, 8.166, 11.973], [5.812, 2.971, 5.779], [0.232, 2.676, 17.541], [0.848, 6.747, 22.606], [7.852, 6.747, 22.599], [4.351, 0.128, 21.128], [6.1, 2.792, 22.229], [7.851, 0.13, 21.13], [6.1, 4.263, 20.836], [9.603, 6.792, 20.643], [9.6, 2.792, 22.236], [2.845, 3.703, 17.439], [7.973, 0.718, 13.258], [8.17, 2.394, 17.172], [9.521, 1.438, 18.591], [6.102, 6.791, 20.643], [9.601, 4.263, 20.845], [2.921, 5.732, 17.839], [0.852, 0.398, 19.03], [4.542, 5.627, 18.925], [2.07, 8.988, 18.665], [7.851, 5.378, 21.126], [7.847, 3.94, 22.656], [1.054, 5.585, 18.822], [0.851, 5.38, 21.132], [2.848, 5.497, 13.837], [2.159, 10.125, 16.931], [8.018, 0.175, 18.951], [7.957, 9.452, 17.286], [6.341, 2.139, 16.221], [4.546, 1.482, 17.202], [7.717, 2.044, 14.68], [2.597, 1.543, 20.646], [2.6, 9.516, 20.845], [7.589, 7.549, 14.162], [9.704, 0.217, 16.875], [9.03, 1.666, 11.941], [0.849, 0.13, 21.132], [6.102, 1.54, 20.646], [6.417, 6.783, 18.587], [2.597, 6.794, 20.648], [6.48, 0.052, 16.361], [4.351, 5.379, 21.127], [6.366, 6.32, 16.71], [4.352, 6.745, 22.602], [3.849, 10.236, 18.892], [9.6, 9.514, 20.84], [4.351, 3.938, 22.654], [4.403, 9.077, 15.684], [6.101, 9.512, 20.839], [9.734, 2.376, 15.658], [5.988, 8.765, 18.024], [3.906, 5.762, 15.76], [0.85, 1.498, 22.607], [8.666, 8.569, 15.564], [9.754, 6.514, 18.345], [2.6, 2.792, 22.232], [7.943, 5.496, 19.017], [7.849, 9.189, 22.656], [0.847, 9.19, 22.657], [5.795, 3.942, 15.761], [8.207, 7.861, 18.407], [2.973, 1.675, 13.733], [2.599, 8.042, 22.233], [4.351, 9.187, 22.656], [0.851, 3.94, 22.659], [9.973, 9.015, 12.188], [7.851, 1.497, 22.605], [3.149, 7.7, 17.743], [4.35, 1.496, 22.601], [2.601, 4.265, 20.843], [9.6, 1.543, 20.649], [6.101, 8.041, 22.229], [9.6, 8.041, 22.229], [9.842, 0.696, 14.33], [0.651, 9.892, 15.376], [10.023, 4.1, 14.756], [2.058, 10.234, 14.064], [3.21, 3.583, 13.941], [0.349, 8.206, 18.091], [6.148, 6.203, 14.26], [9.607, 6.08, 16.372], [4.816, 9.938, 17.302], [2.371, 1.815, 17.646], [1.414, 1.732, 15.514], [5.1, 9.88, 14.278], [4.712, 1.169, 14.588]]}, "structure_after_r2SCAN": {"cell_angstrom": [10.5, 10.5, 28.0], "elements": "Si Si Si Si O Si O O O O O O O O Si O Si O O O O Si Si O Si O Si Si O Si O Si O O Si O O Si Si O Si O O O Si O Si O O O O O O O O Si O O O Si O O O O O O Si O O O Si O O O O Hf Hf Hf O O Hf O Hf O Hf O O Hf O O Hf Hf O O Hf Hf O O Hf Hf O O O O Hf O O Hf O Hf O O Hf O O O O O O O Hf O O O O Hf Hf O O O O O Hf Hf O O O O O O O O Hf Hf O Pa O O O O O O Ti Pa O Ti O", "tags": "1011010101001010100110011001000000101001000111001101111100101101010111101222222221111221111221211111112211122121212122121112112122111222121222221111111111111", "positions_angstrom": [[5.785, 5.928, 15.372], [0.029, 0.477, 6.332], [5.233, 1.275, 11.026], [1.493, 1.581, 10.155], [0.359, 4.674, 5.693], [10.512, 5.898, 14.752], [9.82, 3.483, 7.715], [6.222, 0.954, 12.286], [0.684, 6.24, 7.902], [7.004, 9.528, 13.754], [0.181, 1.954, 5.68], [3.672, 9.9, 7.984], [1.472, 0.397, 11.314], [10.15, 7.222, 5.704], [4.684, 3.934, 9.602], [7.643, 7.976, 5.782], [10.366, 5.958, 9.29], [6.54, 6.491, 7.58], [8.519, 3.264, 5.412], [5.36, 0.095, 9.893], [1.778, 8.284, 11.998], [5.299, 6.483, 8.592], [2.772, 0.63, 7.383], [3.283, 4.427, 10.242], [8.978, 1.649, 10.302], [7.267, 3.893, 7.634], [9.726, 9.904, 8.853], [1.84, 4.381, 10.954], [4.418, 3.445, 8.083], [9.18, 8.419, 6.208], [9.658, 9.838, 5.532], [4.358, 3.107, 6.513], [4.987, 6.878, 5.501], [2.139, 1.494, 8.611], [9.535, 7.501, 11.973], [1.559, 10.446, 6.54], [4.255, 9.188, 12.656], [0.732, 6.16, 6.272], [6.57, 6.749, 5.991], [5.396, 8.041, 9.071], [3.713, 6.039, 6.164], [9.44, 8.628, 7.827], [3.912, 6.239, 7.768], [5.466, 2.752, 10.375], [4.5, 9.363, 9.279], [3.86, 6.702, 12.233], [8.556, 4.02, 8.589], [9.779, 0.637, 7.776], [3.745, 1.282, 11.573], [1.607, 5.227, 12.274], [2.232, 6.563, 5.771], [10.478, 1.852, 9.808], [5.553, 5.311, 9.657], [7.96, 7.509, 12.144], [8.227, 2.972, 9.766], [0.874, 9.403, 11.256], [7.074, 5.351, 5.341], [8.817, 5.601, 8.912], [9.848, 6.874, 13.534], [9.993, 3.36, 6.104], [10.189, 6.957, 10.596], [1.745, 2.773, 11.286], [3.708, 4.437, 5.816], [0.52, 9.364, 9.656], [3.584, 1.677, 6.424], [1.593, 6.209, 14.883], [7.146, 3.866, 6.01], [0.664, 4.695, 9.901], [3.386, 8.759, 10.282], [8.618, 0.086, 9.856], [3.391, 8.154, 11.783], [5.812, 2.971, 5.779], [0.612, 3.025, 17.142], [1.187, 7.268, 22.26], [8.191, 7.268, 22.252], [4.69, 0.649, 20.782], [6.44, 3.314, 21.882], [8.19, 0.651, 20.784], [6.44, 4.784, 20.49], [9.942, 7.313, 20.297], [9.939, 3.313, 21.889], [3.133, 4.087, 17.22], [8.004, 0.874, 13.348], [8.579, 2.883, 16.994], [9.918, 1.884, 18.286], [6.441, 7.312, 20.297], [9.941, 4.784, 20.498], [3.189, 6.132, 17.515], [1.192, 0.82, 18.692], [4.888, 6.124, 18.533], [2.385, 9.47, 18.291], [8.19, 5.899, 20.779], [8.186, 4.461, 22.31], [1.319, 6.108, 18.504], [1.19, 5.901, 20.785], [3.068, 5.536, 13.648], [2.384, 10.553, 16.533], [8.315, 0.698, 18.653], [8.211, 9.936, 17.08], [6.781, 2.66, 16.183], [4.913, 1.923, 16.827], [7.865, 2.485, 14.495], [2.937, 2.064, 20.3], [2.939, 10.037, 20.498], [7.708, 7.702, 14.127], [9.944, 0.616, 16.635], [8.875, 1.711, 11.879], [1.188, 0.651, 20.785], [6.442, 2.061, 20.299], [6.696, 7.24, 18.229], [2.936, 7.315, 20.301], [6.843, 0.55, 16.026], [4.69, 5.9, 20.781], [6.683, 7.042, 16.179], [4.692, 7.266, 22.255], [4.099, 10.673, 18.437], [9.939, 10.036, 20.493], [4.691, 4.459, 22.308], [4.785, 9.374, 15.431], [6.441, 10.033, 20.493], [10.023, 2.614, 15.327], [6.286, 9.241, 17.743], [4.159, 6.073, 15.511], [1.189, 2.019, 22.26], [8.997, 8.947, 15.368], [10.029, 6.987, 18.006], [2.94, 3.313, 21.885], [8.222, 5.97, 18.636], [8.188, 9.71, 22.31], [1.187, 9.711, 22.31], [6.174, 4.471, 15.898], [8.505, 8.338, 18.167], [2.745, 1.781, 13.248], [2.939, 8.564, 21.886], [4.69, 9.708, 22.309], [1.19, 4.461, 22.312], [9.991, 9.099, 12.086], [8.19, 2.018, 22.259], [3.349, 8.084, 17.387], [4.689, 2.017, 22.254], [2.94, 4.786, 20.496], [9.939, 2.064, 20.303], [6.44, 8.562, 21.882], [9.939, 8.562, 21.883], [9.885, 0.848, 14.157], [0.618, 9.841, 15.234], [10.164, 4.359, 14.455], [1.892, 10.29, 13.851], [3.402, 3.645, 13.571], [0.634, 8.686, 17.419], [6.303, 6.285, 13.889], [9.774, 6.375, 16.108], [5.157, 10.399, 16.884], [2.704, 2.185, 17.054], [1.552, 2.129, 15.026], [5.149, 10.138, 13.835], [4.316, 1.196, 14.256]]}, "run_times": ["melt and quench of 2 cells with the learned potential PET-MAD, 64 runs (157 atoms): 2,881 to 5,072 s each on 4 vCPUs (AMD EPYC, Intel Xeon).", "r²SCAN relaxation, 128 runs (157 atoms): 194 to 1,286 s each on 16 vCPUs (AMD EPYC, Intel Xeon).", "HSE06 single point, 4 runs (157 atoms): 409 to 692 s each on 16 vCPUs (AMD EPYC)."]}